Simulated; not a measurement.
{"what": "The passage of one Li atom through monolayer 1H-WS₂ with one W vacancy.", "series": ["Metals through monolayer 1H-WS₂ with one W vacancy (the metal changes)", "Li through openings in monolayer 1H-WS₂ (the opening changes)", "Li through sheets with one metal vacancy (the sheet changes)"], "method": "Plane-wave PAW DFT in our DFT code, with a smooth cutoff about 330 eV, Gaussian smearing of 0.01 eV, a dipole correction and a search for lower electronic states at each minimum and top. Structures, and every value that names no other method, are from r²SCAN+rVV10 on Γ alone, at its own lattice constant. The values of HSE06+rVV10, rev-vdW-DF2, RPBE are single points at those structures, and not their own minima or saddles. HSE06's rVV10 has our DFT code's own fitted damping. RPBE has no dispersion. Each value under energies includes the change that r²SCAN+rVV10 gave on a Γ-centred 3×3 k-mesh. The periodic cell is neutral, with one guest, and the sheet free-standing, with no substrate, metal film or field. Energies are static, with no zero-point or thermal terms, and with collinear spin and no spin–orbit coupling.", "search": "The learned potential PET-MAD-S 1.6 proposed the structures: it dropped the atom on up to ten spots of each face (or of one, where they're alike) and put it at 16 random places in the sheet, all within 2.4 Å of the defect's middle, and relaxed 2 ways through, of which 1 had its minima relaxed in DFT. The minima and tops given here were then relaxed in r²SCAN+rVV10, with every atom free and the cell fixed, the tops by a climbing elastic band. The atom was also dropped into the widest channel in r²SCAN+rVV10 itself. The path is the lowest over all those hops, which may be joined through copies by symmetry. Hops that looked far lower than the highest weren't climbed. No path was tried on which the atom stays behind in place of one of the sheet's, so a lower route may exist.", "lab_check": "The barriers are unchecked, as we found no measured one for a metal's passage through a known opening. Against related measurements, mostly on supported sheets or bulk crystals, r²SCAN+rVV10 missed two of our marks. Taking a top under the free atom's energy plus 0.3 eV as passable, it gave 4 of 5 reported outcomes (3 of them inferred with DFT's help), but not the only one that was blocked, Au at bilayer silica. For K on graphene it gave a binding 46% (0.46 eV) stronger, and a height just over 7% lower, than those on graphite, against marks of 25% and 7%. It met our marks on 6 bond lengths in graphene's holes (1.2% off on average; 4 are EXAFS fits of N-doped carbon powders) and on adatoms' sites and magnetism (5 of 6 right, but not Co's site).", "known_errors": "The search can miss a lower path or minimum. A second one, with other random starts and twice the effort, moved 5 of 58 random cases' barriers by over 0.1 eV: one down by 0.4 eV (53%), and four up by 8 to 14%. Another learned potential led DFT to a barrier over 0.1 eV lower in 2 of 27 (by 4 to 5%), and to such a deeper minimum in 1 of 28 (by 7% of its binding). Cells about twice as large moved 10 barriers by 0.05 eV on average (1.5% of their mean, but 45% of the smallest), and their binding energies by up to 7%, though the cases that depend most on the k-mesh weren't among them. In 4 cases VASP, on the same structures, differed by up to 0.02 eV in the barrier (at most 8%) and up to 0.13 eV in the binding energy (29% of that one).", "definitions": "A minimum counts if the guest has pulled none of the sheet's atoms from its place and lies within 3.2 Å of the defect's axis, or else only where no other was found. A landing is the lowest such one that an atom dropped from that side relaxed into, which can lie within the sheet, or at which the proposed paths stopped at over 2.1 Å from the middle on that side, if the way from there has the same top. A barrier is the path's top over that landing, so it leaves out the energy to get away again afterwards. The binding energy is the free atom's and the empty sheet's, less that of the deepest minimum that counts, which needn't lie on the path. A height is over the sheet's middle plane, as that lies about the atom. The solid metal is bcc Li.", "empty_sheet": {"cell": "W26S54", "unstrained_lattice_constant_A": 3.17, "faces_are_alike": true, "widest_straight_channel_radius_to_the_nuclei_A": 1.91, "cell_moment_muB": {"r²SCAN+rVV10": 0.0, "HSE06+rVV10": 0.0, "rev-vdW-DF2": 0.0, "RPBE": 0.0}, "highest_filled_and_lowest_empty_level_from_the_upper_vacuum_eV": {"r²SCAN+rVV10": [-5.85, -5.22], "HSE06+rVV10": [-6.18, -5.13]}, "about": "This is the lowest form that was found from starts near the plain cut. One whose atoms have hopped to other sites could be lower.", "largest_move_as_the_opening_relaxed_A": 0.09}, "free_atom_moment_muB": {"r²SCAN+rVV10": 1.0, "HSE06+rVV10": 1.0, "rev-vdW-DF2": 1.0, "RPBE": 1.0}, "outcome": "A trap lies on the path, out of which the atom has to climb about 0.8 eV in r²SCAN+rVV10, more than the barrier from above. A negative barrier means that those single points put the top's structure under the landing's, so that they show no barrier at that structure. In r²SCAN+rVV10 the opening holds the atom 2.9 eV more tightly than the perfect sheet does, so getting away costs more than passing.", "energies": {"barrier_from_above_eV": {"r²SCAN+rVV10": 0.04, "HSE06+rVV10": -0.03, "rev-vdW-DF2": 0.04, "RPBE": 0.03}, "binding_energy_eV": {"r²SCAN+rVV10": 4.37, "HSE06+rVV10": 4.59, "rev-vdW-DF2": 4.11, "RPBE": 3.86}, "top_over_the_free_atom_eV": {"r²SCAN+rVV10": -3.62, "HSE06+rVV10": -3.85, "rev-vdW-DF2": -3.37, "RPBE": -3.11}, "top_over_the_deepest_minimum_eV": {"r²SCAN+rVV10": 0.75, "HSE06+rVV10": 0.74, "rev-vdW-DF2": 0.73, "RPBE": 0.75}, "deepest_minimum_over_the_solid_metal_eV": {"r²SCAN+rVV10": -2.75}, "top_over_the_solid_metal_eV": {"r²SCAN+rVV10": -2.0}, "deepest_minimum_over_an_adatom_on_the_perfect_sheet_eV": {"r²SCAN+rVV10": -2.92, "HSE06+rVV10": -3.17, "rev-vdW-DF2": -2.82, "RPBE": -2.92}, "top_over_an_adatom_on_the_perfect_sheet_eV": {"r²SCAN+rVV10": -2.18, "HSE06+rVV10": -2.43, "rev-vdW-DF2": -2.08, "RPBE": -2.16}}, "agreement": {"barrier_from_above": "The 4 functionals span 0.07 eV, and differ in sign.", "binding_energy": "The 4 functionals span 0.73 eV (17% of r²SCAN+rVV10's value), and agree on the sign.", "top_over_the_free_atom": "The 4 functionals span 0.74 eV (20% of r²SCAN+rVV10's value), and agree on the sign."}, "landing_from_above": {"height_A": 2.52, "nearest_neighbours_A": {"S": [2.27, 2.27, 2.28]}, "guest_hirshfeld_moment_muB": 0.0, "guest_bader_charge_e": 0.89, "largest_move_of_a_sheet_atom_A": 0.22, "cell_moment_muB": {"r²SCAN+rVV10": 1.0, "HSE06+rVV10": 1.0, "rev-vdW-DF2": 1.0, "RPBE": 1.0}, "highest_filled_and_lowest_empty_level_from_the_upper_vacuum_eV": {"r²SCAN+rVV10": [-5.23, -4.91], "HSE06+rVV10": [-5.48, -4.8]}}, "deepest_minimum": {"height_A": 0.0, "nearest_neighbours_A": {"S": [2.48, 2.48, 2.48, 2.48, 2.51, 2.51], "W": [3.21, 3.21, 3.22, 3.22, 3.23, 3.23]}, "guest_hirshfeld_moment_muB": 0.01, "guest_bader_charge_e": 0.88, "largest_move_of_a_sheet_atom_A": 0.06, "cell_moment_muB": {"r²SCAN+rVV10": 1.0, "HSE06+rVV10": 1.0, "rev-vdW-DF2": 1.0, "RPBE": 1.0}, "highest_filled_and_lowest_empty_level_from_the_upper_vacuum_eV": {"r²SCAN+rVV10": [-5.57, -5.3], "HSE06+rVV10": [-5.81, -5.21]}}, "top_of_the_path": {"height_A": 1.87, "nearest_neighbours_A": {"S": [2.19, 2.19, 2.19]}, "guest_hirshfeld_moment_muB": 0.0, "guest_bader_charge_e": 0.87, "largest_move_of_a_sheet_atom_A": 0.34, "cell_moment_muB": {"r²SCAN+rVV10": 1.0, "HSE06+rVV10": 1.0, "rev-vdW-DF2": 1.0, "RPBE": 1.0}, "highest_filled_and_lowest_empty_level_from_the_upper_vacuum_eV": {"r²SCAN+rVV10": [-5.41, -5.08], "HSE06+rVV10": [-5.65, -4.97]}, "energy_of_bending_the_sheet_alone_eV": 0.49}, "path": {"about": "From above to below, in r²SCAN+rVV10, without the finer mesh. Energies count from the landing from above, and the images' include the smearing's entropy.", "steps": [{"minimum_eV": 0.0, "height_A": 2.52, "nearest_neighbours_A": {"S": [2.27, 2.27, 2.28]}}, {"hop": "climbed", "top_eV": 0.04, "images_height_A": [2.52, 1.87, 1.12, 0.42, 0.0], "images_eV": [0.0, 0.04, -0.17, -0.57, -0.72], "images_cell_moment_muB": [1.0, 1.0, 1.0, 1.0, 1.0]}, {"minimum_eV": -0.72, "height_A": 0.0, "nearest_neighbours_A": {"S": [2.48, 2.48, 2.48, 2.48, 2.51, 2.51], "W": [3.21, 3.21, 3.22, 3.22, 3.23, 3.23]}}, {"hop": "a copy of another by symmetry", "top_eV": 0.04, "images_height_A": [-0.0, -0.42, -1.12, -1.87, -2.52], "images_eV": [-0.72, -0.57, -0.17, 0.04, 0.0], "images_cell_moment_muB": [1.0, 1.0, 1.0, 1.0, 1.0]}, {"minimum_eV": 0.0, "height_A": -2.52, "nearest_neighbours_A": {"S": [2.27, 2.27, 2.28]}}], "crosses_this_far_from_the_axis_A": 0.0}, "structures": {"about": "Cartesian positions in Å, from r²SCAN+rVV10, of the guest and of 24 of the sheet's atoms about its way.", "cell": [[14.265, 8.236, 0.0], [-14.265, 8.236, 0.0], [0.0, 0.0, 17.0]], "empty": ["W 3.18 -0.07 0.00", "S -3.12 1.80 1.54", "S -3.12 1.80 -1.54", "S 1.66 -0.96 1.56", "S 1.66 -0.96 -1.56", "W -1.53 2.79 0.00", "S 0.00 1.92 1.56", "S 0.00 1.91 -1.56", "S -1.59 4.62 1.56", "S -1.59 4.62 -1.56", "W 1.53 2.79 0.00", "S 3.12 1.80 1.54", "S 3.12 1.80 -1.54", "S 1.59 4.62 -1.56", "W -1.65 -2.72 0.00", "S 0.00 -3.61 1.54", "S 0.00 -3.61 -1.54", "W 1.65 -2.72 0.00", "S -3.21 -3.69 1.56", "S -4.80 -0.94 1.56", "S -4.80 -0.94 -1.56", "W -3.18 -0.07 0.00", "S -1.66 -0.96 1.56", "S -1.66 -0.96 -1.56"], "landing_from_above": ["Li 0.01 -0.01 2.60", "W 3.23 -0.07 -0.01", "S -3.18 1.83 1.61", "S -3.13 1.81 -1.50", "S 1.79 -1.03 1.60", "S 1.69 -0.98 -1.55", "W -1.58 2.79 0.08", "S 0.00 2.08 1.71", "S 0.00 1.81 -1.38", "S -1.61 4.67 1.58", "S -1.58 4.58 -1.54", "W 1.53 2.81 0.04", "S 3.14 1.79 1.54", "S 3.10 1.80 -1.53", "S 1.58 4.61 -1.56", "W -1.67 -2.73 0.03", "S 0.02 -3.61 1.53", "S -0.01 -3.59 -1.54", "W 1.68 -2.76 -0.02", "S -3.24 -3.72 1.57", "S -4.84 -0.94 1.58", "S -4.76 -0.92 -1.54", "W -3.21 -0.02 0.07", "S -1.80 -1.04 1.70", "S -1.57 -0.91 -1.40"], "deepest_minimum": ["Li 0.01 -0.01 0.00", "W 3.23 -0.07 0.00", "S -3.16 1.82 1.55", "S -3.16 1.82 -1.55", "S 1.71 -0.99 1.57", "S 1.71 -0.99 -1.57", "W -1.58 2.79 0.00", "S 0.00 1.92 1.56", "S 0.00 1.92 -1.56", "S -1.59 4.62 1.56", "S -1.59 4.62 -1.56", "W 1.53 2.82 0.00", "S 3.12 1.80 1.54", "S 3.12 1.80 -1.54", "S 1.59 4.63 -1.57", "W -1.68 -2.73 0.00", "S 0.01 -3.60 1.54", "S 0.01 -3.60 -1.53", "W 1.68 -2.76 0.00", "S -3.22 -3.69 1.57", "S -4.80 -0.93 1.56", "S -4.80 -0.93 -1.56", "W -3.21 -0.03 0.00", "S -1.67 -0.97 1.56", "S -1.67 -0.97 -1.56"], "top_of_the_path": ["Li -0.01 0.00 1.99", "W 3.24 -0.07 0.01", "S -3.19 1.84 1.62", "S -3.12 1.80 -1.48", "S 1.88 -1.08 1.67", "S 1.68 -0.97 -1.50", "W -1.59 2.81 0.09", "S 0.00 2.18 1.77", "S 0.00 1.80 -1.34", "S -1.61 4.69 1.58", "S -1.58 4.58 -1.54", "W 1.54 2.83 0.05", "S 3.14 1.80 1.55", "S 3.10 1.79 -1.52", "S 1.57 4.61 -1.56", "W -1.68 -2.75 0.05", "S 0.02 -3.62 1.55", "S -0.01 -3.58 -1.52", "W 1.69 -2.77 0.01", "S -3.26 -3.74 1.57", "S -4.87 -0.95 1.58", "S -4.76 -0.92 -1.54", "W -3.23 -0.03 0.09", "S -1.89 -1.09 1.77", "S -1.56 -0.90 -1.34"]}, "run_times": ["relaxation with r²SCAN+rVV10 in our DFT code (3 atoms): 5 s on 8 vCPUs (AMD EPYC).", "starting structures, relaxed by the learned potential PET-MAD-S 1.6 (80 atoms): 46 s on 4 vCPUs (AMD EPYC).", "r²SCAN+rVV10 relaxations in our DFT code, with searches for lower electronic states, 27 runs (80 to 81 atoms): 65 to 281 s each on 16 vCPUs (AMD EPYC, Intel Xeon).", "a search for resting places and paths, by the learned potential PET-MAD-S 1.6 (81 atoms): 318 s on 8 vCPUs (AMD EPYC).", "r²SCAN+rVV10 climbing elastic band in our DFT code, with a search for lower electronic states at its top (81 atoms): 520 s on 16 vCPUs (Intel Xeon).", "single points in our DFT code, with searches for lower electronic states, by r²SCAN+rVV10, rev-vdW-DF2, RPBE, 5 runs (1 to 81 atoms): 42 to 890 s each on 16 vCPUs (AMD EPYC, Intel Xeon).", "HSE06+rVV10 single point in our DFT code, started from r²SCAN+rVV10's, with searches for lower electronic states, 5 runs (1 to 81 atoms): 14 to 37 s each on one H200.", "single points in our DFT code, with searches for lower electronic states, by r²SCAN+rVV10 (80 atoms): 69 s on 16 vCPUs (AMD EPYC).", "r²SCAN+rVV10 relaxation of the solid metal in our DFT code (1 atoms): 13 s on 8 vCPUs (AMD EPYC)."]}